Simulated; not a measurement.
{"formula": "Na3NpO4(OH)2·6H2O", "space_group": "C2/c", "property": "orbital make-up of the electronic states", "method": {"name": "r²SCAN+rVV10, with Löwdin's projections of the states", "program": "our DFT code", "known_error": "In our tests on 61 crystals, our DFT code and VASP agreed within 0.05 eV on a centre and 1 point on a share nine times in ten, but another choice of orbitals often changes a share by 10 to 60% of itself, and typically moves a centre by 0.1 eV, or by 0.3 for an early metal's d and 0.7 for a metal's p."}, "notes": ["Our DFT code projects the states on free atoms' orbitals, made orthogonal by Löwdin's method, and our own script averages over energy, so counts and shares are approximate.", "A shell's centre is the mean energy of the middle 80% of its filled states, over all its element's atoms, and its marks are the means around their 10% and 90% points. Its count includes its share of the bonds, so a formally empty shell has one too.", "What a shell has below the lowest energy that is counted, as in the 2s bands of N, O and F, is left out, so its count can be short.", "Energies are from the valence-band top, and states are counted down to −12 eV. A shell may have gaps between its marks, so its centre is a mean and needn't be a level. Weight in a distant band can pull a mark far out, and the centre too.", "In reality the 5f states of Np are much changed by spin–orbit coupling and by correlation, which are left out, so their figures are only a rough guide.", "The shares of the highest filled and the lowest empty state are means over any states that are degenerate with them. Those within 0.3 eV can differ, since a flatter band nearby can outweigh that state.", "The rest of the states lies in shells that aren't named, such as most elements' outer s, or in no orbital, as between the atoms. Most metals' empty p shells aren't projected on, so their neighbours' counts and shares take in part of that weight.", "The d shell of Np is wide enough to take in part of the neighbours' states, so its weight in the filled states can be too high.", "The remaining notes are on the crystal's structure and ground state.", "Where empty 5f levels set the gap, that in r²SCAN+rVV10 can be far narrower than a hybrid functional's, and we haven't tested it against measurement.", "With spin–orbit coupling a gap in r²SCAN+rVV10 is usually too narrow, so it needn't be nearer the real one than the gap without."], "values": {"filled_shells": {"Np 6d": {"electrons_per_atom": 1.8, "centre_eV": -2.97, "lower_mark_eV": -5.0, "upper_mark_eV": -2.1}, "Np 5f": {"electrons_per_atom": 3.6, "centre_eV": -1.59, "lower_mark_eV": -2.9, "upper_mark_eV": -0.1}, "O 2p": {"electrons_per_atom": 4.9, "centre_eV": -2.7, "lower_mark_eV": -6.7, "upper_mark_eV": -0.6}, "H 1s": {"electrons_per_atom": 0.3, "centre_eV": -6.42, "lower_mark_eV": -7.4, "upper_mark_eV": -3.8}}, "shares_within_0.3_eV_of_the_valence_band_top_percent": {"O 2p": 72, "Np 5f": 21, "H 1s": 1, "the rest": 7}, "shares_within_0.3_eV_of_the_conduction_band_bottom_percent": {"Np 5f": 100}, "shares_of_the_highest_filled_state_percent": {"O 2p": 71, "Np 5f": 20, "H 1s": 1, "the rest": 8}, "shares_of_the_lowest_empty_state_percent": {"Np 5f": 100}}, "structure": {"cell": {"a": 12.942, "b": 8.737, "c": 10.919, "beta": 118.07}, "sites": [["Na", "4e", 0, 0.5818, 0.25], ["Na", "8f", 0.1286, 0.1599, 0.3843], ["Np", "4c", 0.25, 0.25, 0], ["O", "8f", 0.0622, 0.0438, 0.1682], ["O", "8f", 0.0962, 0.3795, 0.0048], ["O", "8f", 0.1329, 0.391, 0.272], ["O", "8f", 0.1551, 0.233, 0.8036], ["O", "8f", 0.1562, 0.3267, 0.5623], ["O", "8f", 0.1936, 0.0597, 0.0246], ["H", "8f", 0.0233, 0.333, 0.9903], ["H", "8f", 0.0832, 0.0598, 0.7065], ["H", "8f", 0.0996, 0.0546, 0.1092], ["H", "8f", 0.1349, 0.3827, 0.1833], ["H", "8f", 0.1311, 0.4354, 0.5436], ["H", "8f", 0.1672, 0.3019, 0.6552], ["H", "8f", 0.2035, 0.4463, 0.3361]], "relaxed_in": "r²SCAN+rVV10", "starting_structure": "a calculated one from the Materials Project"}, "ground_state": {"method": "r²SCAN+rVV10", "program": "our DFT code", "energy_above_hull_meV_per_atom": 2, "magnetic_order": "none"}, "run_times": {"this_property": ["Our DFT code, r²SCAN+rVV10 single point with density of states (60 atoms, 4×4×4 k-mesh, 9×9×9 k-mesh for the density of states): 2.1 min on 16 vCPUs (AMD EPYC)."]}}